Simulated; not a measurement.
{"step": "SiHN(C(CH3)(NCH(CH3)2))(CH(CH3)2)* → iPr-amd* + SiH*", "abbreviations": {"iPr-amd": "N,N'-diisopropylacetamidinate, C8H17N2"}, "face": "CoSi(100)", "about": "Part of a network of reactions for the thermal atomic layer deposition of CoSi on itself. The slab was cut from the crystal at rev-vdW-DF2's lattice (a = 4.419 Å), and is 7.5 Å thick, with its lowest 50% of atoms held and Co and Si outermost. In rev-vdW-DF2 it had the lowest surface energy, by only 1 to 3%, of 29 endings of 6 low-index faces that aren't polar, each in its smallest cell, at chemical potentials midway between those of the film's equilibria with its two neighbouring solids. In rev-vdW-DF2's tests of this slab with Cl, CO and an adatom, a finer k-mesh than the energies' moved an energy of adsorption by up to 0.008 eV (0.5%), a wider cell (where the site was the same) by 0.005 eV (0.3%), and more held layers by 0.01 eV (0.7%), where the percentages are of those energies' mean size. The clean slab has no moment in rev-vdW-DF2, but r²SCAN+rVV10 has a magnetic state that is 20 meV an atom lower, which isn't used.", "method": "Plane-wave PAW DFT in our DFT code. rev-vdW-DF2 made the structures and vibrations, from starts that learned potentials proposed, and r²SCAN+rVV10, optB88-vdW and RPBE are single points on those structures. optB88-vdW is close kin to rev-vdW-DF2, so their agreement shows little, and RPBE has no dispersion, so it binds large fragments too weakly. A star marks what is adsorbed. Each fragment is alone in its cell on a clean face, where a film that grows is crowded and rough. Energies are electronic, with no zero-point energy unless they say so. The slab is Co64Si64, with its lowest 64 atoms held, in a cell of 1.56 nm² by 25 Å, with a dipole correction. Its k-mesh is 2×2 shifted for structures and 2×2 shifted for energies, which are extrapolated from a Gaussian smearing of 0.2 eV. Each energy had a search for lower electronic states. rev-vdW-DF2's also tested for a magnet, and the other methods have spin only where it found one. Wavenumbers are with the slab held still, so by the reduced mass the stretch of a bond to one of its atoms is too low, by up to about half where that atom is much the lighter. Reactants and products are each at their lowest found, and apart, from runs that aren't among those timed here. Atoms count as bonded within 1.22 times the sum of their covalent radii plus 0.1 Å, and hollows of different stacking aren't told apart.", "search": "The learned potential PET-MAD began 18 scans and 40 guesses with the bonds half made, and refined the lowest, which it also tried at 24 other places. Another learned potential climbed from 32 copies of the lowest tops. DFT tried 3 of the lowest paths, and a lower one may exist. Moves between sites and conformers are taken to be faster than the step. One calculator jumped between all these structures, which is the likely cause of any warning on its trajectory's energy.", "known_errors": ["Against 15 barriers of small molecules on Ru, Rh, Ir and NiAl, derived from measurements (three are those of functionals that match molecular beams, one of them RPBE), the mean absolute error was 0.41 eV (46% of the mean size) in rev-vdW-DF2, 0.50 (55%) in r²SCAN+rVV10, 0.35 (39%) in optB88-vdW and 0.16 (18%) in RPBE. On average rev-vdW-DF2 put the 7 from the gas 0.56 eV (77%) too low, the 5 splittings on the surface 0.29 eV (31%) too low and the 3 recombinations 0.28 eV (22%) too high. In rev-vdW-DF2, 29 differences between them of over 0.2 eV (0.87 on average) were 58% off, and 86% had the right sign. So rev-vdW-DF2 missed our pass mark (0.2 eV and 25%, with differences under 50% off and 85% right in sign). RPBE met it. Trends between faces are barely tested. No measured case had a halogen, a precursor or a large ligand, or was on Mo or a silicide.", "A random 162 steps were searched again on PET-MAD alone, about three times as hard and from another seed. In rev-vdW-DF2 its top was over 0.1 eV lower (about 14% of a typical barrier) in 24, and that much higher in 11. Only 10 of the lower ones were converged saddles that lead to the products, and those were at most 0.5 eV lower.", "As a test of the program alone, VASP made r²SCAN+rVV10 single points on the same structures for 1099 steps of smaller fragments without spin. Its barriers differed from our DFT code's by a mean 0.004 eV (0.6% of their mean size), and by at most 0.03."], "outcome": "The top is a saddle that was converged on DFT's forces, with a negative curvature along its mode. DFT relaxations from its two sides gave the structures before and after it. Those could stop at 0.05 eV/Å, so either may be a shelf and no true minimum.", "top_above_the_reactants_eV": {"rev-vdW-DF2": 0.14, "r²SCAN+rVV10": 0.17, "optB88-vdW": 0.14, "RPBE": 0.1, "range": "0.07 eV, 51% of their mean size (0.03 eV without RPBE)"}, "reaction_energy_eV": {"rev-vdW-DF2": -0.2, "r²SCAN+rVV10": -0.16, "optB88-vdW": -0.21, "RPBE": -0.41, "range": "0.25 eV, 102% of their mean size (0.05 eV without RPBE)", "signs": "agree"}, "rates": {"about": "By transition-state theory, at kT/h over the highest in free energy of the top and the two sides, with no tunnelling, diffusion or count of equivalent paths. Where two fragments meet, a constant is per site, and is to be multiplied by both coverages. The adsorbate's atoms vibrate harmonically on a rigid slab, with imaginary modes and those under 50 cm⁻¹ raised to that, which understates the entropy of what is loosely bound.", "°C": [200, 300, 400], "forward": {"rev-vdW-DF2_zero_point_change_to_the_top_eV": -0.02, "rev-vdW-DF2_prefactor_over_the_top_at_300_°C_per_s": "5.1e+12", "log10_rate_constant_per_s": {"rev-vdW-DF2": [11.4, 11.7, 11.8], "r²SCAN+rVV10": [11.1, 11.4, 11.6], "optB88-vdW": [11.5, 11.7, 11.9], "RPBE": [11.9, 12.0, 12.2], "range": [0.8, 0.6, 0.6], "range_without_RPBE": [0.4, 0.3, 0.3]}}, "backward": {"rev-vdW-DF2_zero_point_change_to_the_top_eV": 0.03, "rev-vdW-DF2_prefactor_over_the_top_at_300_°C_per_s": "8.9e+11", "log10_rate_constant_per_s": {"rev-vdW-DF2": [7.9, 8.6, 9.1], "r²SCAN+rVV10": [8.1, 8.8, 9.2], "optB88-vdW": [7.9, 8.6, 9.1], "RPBE": [6.2, 7.2, 7.9], "range": [1.9, 1.6, 1.3], "range_without_RPBE": [0.2, 0.2, 0.1]}}}, "in_rev-vdW-DF2": {"apart": {"SiHN(C(CH3)(NCH(CH3)2))(CH(CH3)2)*": "N to 1 Co; N to 1 Si; Si to 2 Co and 2 Si", "iPr-amd*": "N to 1 Co; N to 1 Si", "SiH*": "Si to 2 Co and 2 Si; H to 1 Co"}, "along_the_path": {"before": {"eV_against_the_top_on_the_structures_mesh": -0.14, "parting_N17–Si18_Å": 1.98, "bonded": "N to 1 Co; N to 1 Si; Si to 2 Co and 2 Si"}, "top": {"eV_against_the_top_on_the_structures_mesh": 0.0, "parting_N17–Si18_Å": 2.6, "bonded": "N to 1 Co; N to 1 Si; Si to 2 Co and 3 Si"}, "after": {"eV_against_the_top_on_the_structures_mesh": -0.21, "parting_N17–Si18_Å": 3.61, "bonded": "N to 1 Co; N to 1 Si; Si to 3 Co and 2 Si"}}, "at_the_top": {"bonds_to_the_slab_Å": {"N6–Co(s)": [1.96], "N17–Si(s)": [1.88], "Si18–Co(s)": [2.15, 2.26], "Si18–Si(s)": [2.54, 2.59, 2.88]}, "own_bonds_Å": {"C1–C5": 1.51, "C5–N6": 1.32, "N6–C7": 1.49, "C7–C9": 1.53, "C7–C13": 1.53, "C5–N17": 1.38, "Si18–H19": 1.5, "N17–C20": 1.5, "C20–C22": 1.53, "C20–C26": 1.53}, "bader_charge_e": -0.31, "bader_charges_e": {"C1": 0.02, "C5": 0.97, "N6": -1.09, "C7": 0.31, "C9": 0.02, "C13": 0.02, "N17": -1.36, "Si18": 0.99, "C20": 0.31, "C22": 0.02, "C26": 0.02}, "work_function_eV": {"clean": 4.79, "with_it": 3.88}, "d_band_centre_of_the_bonded_atoms_when_clean_eV": -1.15, "largest_move_of_a_slab_atom_Å": 0.23, "wavenumbers_cm-1": "52i 52 64 80 89 100 122 150 157 164 172 186 200 224 228 237 249 298 317 335 365 381 407 424 437 469 486 545 568 592 709 774 800 863 897 899 906 928 931 988 1008 1026 1110 1115 1116 1120 1148 1162 1271 1287 1327 1342 1344 1348 1357 1368 1370 1402 1415 1422 1426 1429 1438 1441 1446 1448 1455 1462 1519 2077 2896 2919 2930 2934 2936 2946 2967 2990 2995 3001 3005 3010 3013 3024 3032 3062 3131", "structure_Å": "C1 0.00 0.00 4.22; H2 -0.45 0.89 4.66; H3 -0.47 -0.88 4.68; H4 1.07 -0.02 4.49; C5 -0.15 -0.02 2.72; N6 -0.48 1.04 2.01; C7 -0.69 2.38 2.63; H8 -0.84 3.03 1.76; C9 -2.00 2.49 3.43; H10 -2.83 2.06 2.85; H11 -1.97 1.99 4.41; H12 -2.22 3.55 3.60; C13 0.55 2.95 3.33; H14 1.43 2.84 2.68; H15 0.78 2.49 4.30; H16 0.39 4.03 3.49; N17 0.20 -1.18 2.06; Si18 2.55 -0.45 1.23; H19 2.78 0.17 2.58; C20 0.17 -2.53 2.72; H21 0.36 -3.21 1.87; C22 1.29 -2.82 3.71; H23 1.31 -3.91 3.89; H24 1.17 -2.33 4.68; H25 2.27 -2.54 3.29; C26 -1.23 -2.89 3.23; H27 -1.99 -2.63 2.49; H28 -1.49 -2.41 4.18; H29 -1.28 -3.98 3.39; Co(s) -0.63 0.98 0.06; Si(s) 0.29 -1.17 0.18; Co(s) 1.88 0.34 -0.77; Si(s) 4.15 -0.59 -0.73; Si(s) 3.53 1.98 0.03; Co(s) 2.65 -2.16 -0.07"}}, "notes": ["Whatever has over nine atoms other than H is in a wider cell than the rest. Each energy is taken against its own cell's clean slab."], "run_times": ["a search for a fragment's poses with the learned potential PET-MAD (157 atoms): 1,870 s on 16 vCPUs (AMD EPYC).", "a search for a step's saddles with the learned potential PET-MAD (157 atoms): 2,452 s on 16 vCPUs (AMD EPYC).", "rev-vdW-DF2 search for a saddle and its ends in our DFT code, with the learned potential PET-MAD choosing the steps (157 atoms): 1,875 s on 16 vCPUs (Intel Xeon).", "rev-vdW-DF2 relaxation of a slab in our DFT code (128 atoms): 64 s on 16 vCPUs (AMD EPYC).", "rev-vdW-DF2 single point on a slab in our DFT code, with a search for lower electronic states, 3 runs (128 to 157 atoms): 55 to 7,536 s each on 16 vCPUs (AMD EPYC, Intel Xeon).", "r²SCAN+rVV10 single point on a slab in our DFT code, with a search for lower electronic states, 2 runs (128 to 157 atoms): 196 to 578 s each on 16 vCPUs (AMD EPYC, Intel Xeon).", "optB88-vdW single point on a slab in our DFT code, with a search for lower electronic states, 2 runs (128 to 157 atoms): 63 to 84 s each on 16 vCPUs (AMD EPYC).", "RPBE single point on a slab in our DFT code, with a search for lower electronic states, 2 runs (128 to 157 atoms): 36 to 44 s each on 16 vCPUs (AMD EPYC).", "searches for saddles and their ends with a learned potential, and not DFT (157 atoms): 30 s on one shared H100.", "rev-vdW-DF2 force constants of an adsorbate by finite differences in our DFT code, 5 runs (157 atoms): 993 to 3,731 s each on 16 vCPUs (AMD EPYC, Intel Xeon)."]}